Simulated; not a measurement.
{"formula": "AgIn2SbTe2", "space_group": "Cmc2_1", "property": "point defect", "of": {"defect": "V on In's site"}, "method": {"name": "r²SCAN+rVV10 supercell at one k-point, searched from several starting structures in PBEsol, corrected for its size, and set against HSE06's band edges", "program": "VASP 6.6.1, with our DFT code for the band edges and the permittivity, and pydefect 0.10.1 for the correction", "known_error": "Twenty-nine levels of Ti to Cu, nearly all in tetrahedral semiconductors, were 0.2 eV from measured ones on average, but both in gaps of over 3.5 eV were 0.8 too high; formation energies were 0.5 eV off for Schottky and Frenkel pairs, nearly all in halides, and a like calculation of neutral oxygen vacancies was 0.8 eV off."}, "notes": ["The remaining notes are on the crystal's structure and ground state.", "r²SCAN+rVV10 puts Cu's and Ag's filled d levels too high, so such a compound's gap is typically 0.6 to 1.1 eV too narrow, and can close."], "caution": "Some of these results are doubtful; see the notes after them.", "values": {"host_band_gap_eV": 0.47, "stable_charges": [0], "further_charges_may_be_stable": true, "transition_levels": [], "formation_energy_with_fermi_level_at_valence_band_top_eV": {"0": 0.97, "-1": 1.48, "-2": 2.58}, "formation_energy_with_fermi_level_in_mid_gap_eV": 0.97, "growth_for_these_energies": {"favours_the_defect": "most", "chemical_potentials_from_elements_at_0_K_eV": {"V": -0.79, "In": -0.4}, "in_equilibrium_with": ["the phases into which the crystal would decompose, in its place", "solid InTe (structure by analogy)", "solid VTe from the Materials Project"]}, "unpaired_electrons": {"0": 2}}, "structure": {"cell": {"a": 13.727, "b": 7.895, "c": 7.571}, "sites": [["Ag", "4a", 0, 0.1789, 0], ["In", "8b", 0.154, 0.3202, 0.4859], ["Sb", "4a", 0, 0.1376, 0.3532], ["Te", "8b", 0.168, 0.3369, 0.8666]], "relaxed_in": "r²SCAN+rVV10", "starting_structure": "a calculated one from the Alexandria database"}, "ground_state": {"method": "r²SCAN+rVV10", "program": "our DFT code", "energy_above_hull_meV_per_atom": 85, "magnetic_order": "none"}, "notes_on_the_results": {"notes": ["Charges from +2 to −2 were calculated, in a supercell of 48 atoms whose images lie 10.9 Å apart. There, at one mean-value k-point, away from Γ, VASP relaxed 28 defect structures with PBEsol, and then, with r²SCAN+rVV10, the best at each charge that the defect held. A relaxation stops, often at its first step in the second functional, once it is predicted to gain under 4 meV more in the first or 8 meV in the second, and that gain is counted. One that runs out of steps may have up to 50 meV left. The size correction (after Kumagai and Oba) uses a static permittivity of 13.1 to 16.0 by axis, from our DFT code's perturbation theory with r²SCAN. That functional gives this crystal a direct gap of only 0.37 eV, so the permittivity is a rough one, from a coarse k-mesh that avoids the points of high symmetry.", "Aligned by the mean electrostatic potential, HSE06's valence-band top lies 0.17 eV below r²SCAN+rVV10's, and its conduction-band bottom 0.07 eV above r²SCAN+rVV10's, whose gap is 0.23 eV with the supercell's settings. These values leave out spin–orbit coupling, which narrows the ground state's gap by 0.08 eV. Unless it is said below, a deep level stays put while those edges move, so its depth changes by that edge's shift.", "The defect is neutral at every Fermi level, with no level in the gap. No negative state was found to be stable in the gap (though the crossing (0/−1) lies only 0.04 eV inside the conduction band).", "At a charge of 0, with two unpaired electrons and 83% of the atoms' spin on one V, it has 1 Sb at 2.62 Å and 3 Te at 2.68 to 2.71 Å, where In had 1 Sb at 2.75 Å and 3 Te at 2.86 to 2.89 Å.", "These energies put the crystal 85 meV per atom above its competing phases of other formulas, so it is taken as level with them, which narrows the chemical potentials' range or fixes them.", "Where V has a partly filled d or f shell, its levels are less sure, since r²SCAN misplaces such a shell. At a charge of +2 a state with two unpaired electrons lay lowest in PBEsol, but had some of its charge in a band. So the one that was kept, with no unpaired electrons, may be an excited state, and that charge more stable than it seems.", "With the Fermi level at the valence-band top, the formation energy is 2.21 eV at a charge of +2. By these runs that charge is never stable, and in a larger cell the defect may not keep it.", "No growth is in equilibrium with so unstable a crystal. Its own atoms' chemical potentials are on average 0.08 eV higher than those that are used, and one element's may be many times that, which would shift the formation energies, but not the levels.", "At a charge of −2, where it isn't stable, the last carriers may be the band's own, which only so small a cell holds near the defect. Only the nearest neighbours are listed, so longer bonds may be left out."]}, "run_times": {"this_property": ["Our DFT code, r²SCAN single point, 2 runs (12 atoms): 17 s (3×3×3 k-mesh) and 32 s (96 k-points) on 4 vCPUs (AMD EPYC).", "Our DFT code, r²SCAN single point with band energies (12 atoms, 72 k-points, bands at 76 k-points): 24 s on 16 vCPUs (AMD EPYC).", "Our DFT code, r²SCAN single point with band energies, 5 runs (12 atoms, 72 k-points): from 34 s (bands at 7 k-points) to 37 s (bands at 10 k-points) on 4 vCPUs (AMD EPYC), summing to 2.9 min.", "Our DFT code, HSE06 single point with band energies, 2 runs (12 atoms, 36 k-points): 3.8 min (bands at 4 k-points) and 5.8 min (bands at 3 k-points) on 16 vCPUs (Intel Xeon).", "Our DFT code, HSE06 single point (12 atoms, 36 k-points): 4.2 min on 16 vCPUs (Intel Xeon).", "Our DFT code, r²SCAN single point with band energies (12 atoms, 60 k-points, bands at 4 k-points): 22 s on 4 vCPUs (Intel Xeon).", "Our DFT code, r²SCAN DFPT permittivity and Born charges with their ground state (12 atoms, 3×3×3 k-mesh): 3.1 min on 16 vCPUs (AMD EPYC).", "Our DFT code, r²SCAN DFPT Γ-point phonons with their ground state (12 atoms, 3×3×3 k-mesh): 54 min on 16 vCPUs (Intel Xeon).", "pydefect, finite-size charge corrections, 26 runs: 2 to 4 s each on 4 vCPUs, summing to 59 s.", "Its runs, timed or not, include those on the perfect crystal, and any on an element, but not those behind its hull of competing phases."]}}